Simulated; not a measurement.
{"formula": "Mg3Pd2Al9", "space_group": "Immm", "property": "electric field gradients and quadrupole couplings", "method": {"name": "r²SCAN", "program": "our DFT code", "known_error": "In our tests on 74 crystals, 83 quadrupole couplings of various elements lay typically 10% from the measured ones, and within 25% four times in five, though small ones can be far off."}, "notes": ["The gradients are for atoms at rest. Vzz is the tensor's principal value of largest size. A coupling is the size of eQVzz/h, for the isotope's tabulated quadrupole moment Q (Stone, IAEA, INDC(NDS)-0833, 2021). A site's number counts its element's sites in the structure's order.", "The gradient at Pd is what is left of large parts that cancel. In our repeats of gradients over 0.3 × 10²¹ V/m² that passed our other checks, our DFT code's and VASP's sizes differed by over a quarter at 3 of 36 sites of Pd and 12 of 55 of Pt."], "caution": "Some of these results are doubtful; see the notes after them.", "structure": {"cell": {"a": 4.211, "b": 9.981, "c": 11.568}, "sites": [["Mg", "2a", 0, 0, 0], ["Mg", "4i", 0, 0, 0.2919], ["Pd", "4h", 0, 0.1628, 0.5], ["Al", "2d", 0.5, 0, 0.5], ["Al", "8l", 0, 0.2875, 0.1415], ["Al", "8l", 0, 0.3694, 0.364]], "relaxed_in": "r²SCAN", "starting_structure": "a calculated one from the Alexandria database"}, "values": {"sites": {"Mg1": {"Vzz_1e21_V_per_m2": 0.9, "asymmetry": 0.1, "isotope": "25Mg", "quadrupole_coupling_size_MHz": 4.32, "highest_NQR_line_MHz": 1.29}, "Mg2": {"Vzz_1e21_V_per_m2": -0.61, "asymmetry": 0.37, "isotope": "25Mg", "quadrupole_coupling_size_MHz": 2.94, "highest_NQR_line_MHz": 0.86}, "Pd": {"Vzz_1e21_V_per_m2": 3.8, "asymmetry": 0.02, "isotope": "105Pd", "quadrupole_coupling_size_MHz": 60.6, "highest_NQR_line_MHz": 18.2}, "Al1": {"Vzz_1e21_V_per_m2": 1.97, "asymmetry": 0.33, "Vzz_axis": "along c", "isotope": "27Al", "quadrupole_coupling_size_MHz": 6.99, "highest_NQR_line_MHz": 2.05}, "Al2": {"Vzz_1e21_V_per_m2": 0.74, "asymmetry": 0.98, "isotope": "27Al", "quadrupole_coupling_size_MHz": 2.61, "highest_NQR_line_MHz": 0.693}, "Al3": {"Vzz_1e21_V_per_m2": -0.89, "asymmetry": 0.82, "Vzz_axis": "towards a neighbouring Al", "isotope": "27Al", "quadrupole_coupling_size_MHz": 3.16, "highest_NQR_line_MHz": 0.861}}}, "ground_state": {"method": "r²SCAN", "program": "our DFT code", "energy_above_hull_meV_per_atom": 88, "magnetic_order": "none"}, "notes_on_the_results": {"notes": ["By Löwdin's projections, Al1's p orbital along the axis of Vzz holds 0.80 electrons, and the two across it 0.87 each on average; Al2's p orbital along the axis of Vzz holds 0.72 electrons, and the two across it 0.83 each on average; Al3's p orbital along the axis of Vzz holds 0.86 electrons, and the two across it 0.88 each on average. These counts move charge from anions to cations, so they compare only between sites with like neighbours, and to about 0.03 electron. In our tests an imbalance of under 0.2 electron followed the gradient poorly.", "At Mg1, Mg2 and Pd, a coarser mesh of k-points may change the gradient by up to a quarter, or by 0.04 × 10²¹ V/m² where it is small.", "Where the asymmetry is near 1, Vzz's sign and axis say little."]}, "run_times": {"this_property": ["Our DFT code, r²SCAN single point with electric field gradients, 2 runs (14 atoms): 6 s (375 k-points) and 11 s (864 k-points) on 16 vCPUs (AMD EPYC).", "Our DFT code, r²SCAN single point (14 atoms, 375 k-points): 5 s on 16 vCPUs (AMD EPYC).", "Together these used 5.9 vCPU-minutes."]}}